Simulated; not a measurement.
{"formula": "ScNiSn2", "space_group": "Cmcm", "property": "Bader charges", "method": {"name": "r²SCAN, with Bader's analysis of the density", "program": "our DFT code", "known_error": "In our tests on over 100 crystals, our DFT code's and VASP's mean charges of an element differed by 0.01 e in the median, and by about 0.3 e at most, in perchlorates, where our DFT code's match a calculation with all the electrons."}, "notes": ["A Bader charge is not an oxidation state: in a salt it's usually smaller, and in an alloy it also counts how the atoms share the space.", "Our own script averages the atoms' charges, and gives any maximum of the density on a bond between two like atoms of a non-metal or metalloid to those atoms.", "Electrons between the atoms, as in an electride, count as an atom's unless the density has a maximum there.", "The values leave out spin–orbit coupling.", "The remaining notes are on the crystal's structure and ground state.", "r²SCAN puts grey tin, the reference for Sn, about 0.1 eV per atom too far below white tin, the metal (against the real difference in Mehl et al., arXiv:2010.07168). So a metal's formation energy can be about 0.1 eV too high for each Sn atom, as our fit to measured intermetallics also finds, with a wide scatter. That changes its energy above the hull only where elemental Sn is a competing phase."], "values": {"mean_charges_e": {"Sc": 1.47, "Ni": -0.69, "Sn": -0.39}, "mean_basin_volumes_Å3": {"Sc": 12.7, "Ni": 16.3, "Sn": 24.5}}, "structure": {"cell": {"a": 4.131, "b": 10.841, "c": 6.965}, "sites": [["Sc", "4c", 0, 0.0674, 0.25], ["Ni", "4c", 0, 0.8079, 0.25], ["Sn", "8f", 0, 0.3617, 0.0364]], "relaxed_in": "r²SCAN", "starting_structure": "a calculated one from the Alexandria database"}, "ground_state": {"method": "r²SCAN", "program": "our DFT code", "energy_above_hull_meV_per_atom": 82, "magnetic_order": "none"}, "run_times": {"this_property": ["Our DFT code, r²SCAN single point with Bader charges (8 atoms, 576 k-points): 49 s on 4 vCPUs (Intel Xeon)."]}}